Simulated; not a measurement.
{"formula": "KHg2RhCl8", "space_group": "P-1", "property": "Bader charges", "method": {"name": "r²SCAN+rVV10, with Bader's analysis of the density", "program": "our DFT code", "known_error": "In our tests on over 100 crystals, our DFT code's and VASP's mean charges of an element differed by 0.01 e in the median, and by about 0.3 e at most, in perchlorates, where our DFT code's match a calculation with all the electrons."}, "notes": ["Sites are numbered by element in the order of the structure's list, and are given only where an element's atoms differ by 0.05 e or more.", "A Bader charge is not an oxidation state: in a salt it's usually smaller, and in an alloy it also counts how the atoms share the space.", "Our own script averages the atoms' charges, and gives any maximum of the density on a bond between two like atoms of a non-metal or metalloid to those atoms.", "The values leave out spin–orbit coupling.", "The remaining notes are on the crystal's structure and ground state.", "In our tests on compounds of Rh, Ir, Pd, Pt or Au with oxygen or a halogen, the gap in r²SCAN+rVV10 was typically 30 to 50% narrower than HSE06's, which may itself be too wide."], "caution": "The crystal's structure or ground state is in some doubt; see the notes after the results.", "structure": {"cell": {"a": 6.266, "b": 6.497, "c": 8.07, "alpha": 68.85, "beta": 83.76, "gamma": 84.13}, "sites": [["K", "1a", 0, 0, 0], ["Hg", "2i", 0.5039, 0.4161, 0.265], ["Rh", "1g", 0, 0.5, 0.5], ["Cl", "2i", 0.0779, 0.499, 0.7784], ["Cl", "2i", 0.2187, 0.1745, 0.5349], ["Cl", "2i", 0.2939, 0.7093, 0.3698], ["Cl", "2i", 0.4805, 0.8009, 0.9254]], "relaxed_in": "r²SCAN+rVV10", "starting_structure": "a calculated one from the Alexandria database"}, "values": {"mean_charges_e": {"K": 0.89, "Hg": 0.92, "Rh": 1.02, "Cl": -0.47}, "charges_of_unlike_sites_e": {"Cl1": -0.48, "Cl2": -0.47, "Cl3": -0.4, "Cl4": -0.52}, "mean_basin_volumes_Å3": {"K": 22.7, "Hg": 21.2, "Rh": 12.9, "Cl": 28.0}}, "ground_state": {"method": "r²SCAN+rVV10", "program": "our DFT code", "energy_above_hull_meV_per_atom": 28, "magnetic_order": "none"}, "notes_on_the_results": {"notes": ["The remaining notes are on the crystal's structure and ground state.", "The crystal's relaxation moved far from the starting structure."]}, "run_times": {"this_property": ["Our DFT code, r²SCAN+rVV10 single point with Bader charges (12 atoms, 144 k-points): 17 s on 16 vCPUs (Intel Xeon)."]}}